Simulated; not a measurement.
{"formula": "AgIn5Ga2", "space_group": "Cmcm", "property": "optical response and colour of a metal", "method": {"name": "r²SCAN", "program": "dft", "known_error": "In our tests on 21 metals, its reflectance near 633 nm missed the measured one by 4 percentage points in the median, but by 19 to 28 in copper, TiN and AuAl₂, and in an earlier test by 38 in VN."}, "notes": ["The spectrum is that of independent particles, without local fields or spin–orbit coupling. The free electrons' damping isn't calculated, but taken as 0.1 eV. The transitions between bands are smeared by 0.1 eV, and their lifetimes, which would smooth peaks and dips, are left out.", "A reflectance is a flat surface's at normal incidence, and the colour is that of its mirror reflection in daylight. They and ε are means over polarisations. The film is free-standing and has that mean ε, and the sunlight is AM1.5G. The sphere is far smaller than the wavelength, and a value for a range is a mean over photon energy.", "The lowest plasmon is taken as the first energy at which ε₁ rises through zero with an ε₂ under 2, or under 5 if that zero is sharp. The strongest peak of energy loss can lie far higher. Over 8 eV ε₁ often grazes zero, so the plasmon can be many eV wide, and another zero could have counted. Its energy hasn't been tested against measurement."], "caution": "The crystal's structure or ground state is in some doubt; see the notes after the results.", "structure": {"cell": {"a": 3.379, "b": 12.688, "c": 17.452}, "sites": [["Ag", "4c", 0, 0.1093, 0.25], ["In", "4c", 0, 0.4265, 0.25], ["In", "8f", 0, 0.0963, 0.0836], ["In", "8f", 0, 0.3777, 0.0669], ["Ga", "8f", 0, 0.2478, 0.6719]], "relaxed_in": "r²SCAN", "starting_structure": "a calculated one from the Alexandria database"}, "values": {"unscreened_plasma_energy_of_free_electrons_eV": 7.06, "least_unscreened_plasma_energy_over_polarisations_eV": 6.12, "polarisation_of_plasmon_and_onset": "along a", "lowest_plasmon_eV": 11.19, "interband_onset_eV": null, "reflectance_percent": {"450 nm": 86, "550 nm": 87, "633 nm": 87, "650 nm": 87}, "permittivity_at_633_nm": {"ε1": -37, "ε2": 20}, "interband_ε2": {"0.5 eV": 196, "0.75 eV": 99, "1 eV": 70, "1.25 eV": 55, "1.5 eV": 36, "2 eV": 18, "3 eV": 6.2, "5 eV": 1.6}, "plasmonic_quality_−ε1/ε2_at_633_nm": 1.9, "colour_CIELAB": {"L*": 95, "a*": 0, "b*": 0, "C*": 0}, "sunlight_absorbed_by_an_opaque_piece_percent": 13, "daylight_through_a_10_nm_film_percent": 14, "width_of_hyperbolic_range_eV": 0.0, "absorption_of_a_small_sphere_in_water_um2_per_um3": {"400 to 700 nm": 4.9, "700 to 1350 nm": 1.2}, "mean_interband_ε2_from_800_to_2500_nm": 82}, "ground_state": {"method": "r²SCAN", "program": "dft", "energy_above_hull_meV_per_atom": 79, "magnetic_order": "none"}, "notes_on_the_results": {"notes": ["The free electrons' plasma energy is 7.06 eV (8.5 along a, 6.3 along b and 6.1 along c). The plasmon is given for light polarised along a, where the crystal conducts best. With the transitions between bands, the lowest plasmon lies at 11.19 eV, where that polarisation's ε₁ rises through zero and ε₂, with the free electrons' part, is 0.28.", "For light polarised along a, the ε₂ of the transitions between bands is already over 1 at 0.3 eV, the lowest energy that is looked at, so no onset is given. But it falls under 1 higher up. Counting only energies below 5 eV, it stays there longest from 4.73 eV, and that stretch lasts up to 20 eV, as far as is looked. A clear window, in which it stays under 1 just above the plasmon, is looked for only where the plasmon lies under 5 eV.", "At 633 nm, by axis, ε is −43 + 11i along a, −30 + 28i along b and −39 + 20i along c. Depending on the polarisation, it reflects 93% along a, 80% along b and 87% along c, a contrast of 13 points.", "The absorption of a small sphere of it in water has no strong, clear peak between 0.5 and 5 eV, but rises to 120 μm² per μm³ by 5 eV. The sphere's plasmon needs ε₁ near −3.5 and a small ε₂.", "The remaining notes are on the crystal's structure and ground state.", "The crystal's relaxation moved far from the starting structure."]}, "run_times": {"this_property": ["r²SCAN single point with independent-particle optics (16 atoms, 160 k-points, 220 bands, k·p interpolation between the k-points): 4.7 min on 4 vCPUs (AMD EPYC)."]}}